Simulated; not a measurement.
{"formula": "FeGeSbO6", "space_group": "P4_2nm", "property": "a calculation that gave no result", "of": {"calculation": "a switching path"}, "method": {"name": "a switching path, for the crystal as relaxed in r²SCAN+U (U = 2.5 eV on Fe)", "program": "The DFT code for the ground state"}, "notes": ["The remaining notes are on the crystal's structure and ground state.", "In our tests on oxides, the gap in r²SCAN with a U missed measured ones by 0.5 eV on average, and was about as often too wide as too narrow.", "r²SCAN+U can choose the wrong magnetic order, or give one to a crystal that really has none."], "structure": {"cell": {"a": 4.569, "c": 9.025}, "sites": [["Fe", "2a", 0, 0, 0], ["Ge", "2a", 0, 0, 0.3323], ["Sb", "2a", 0, 0, 0.6668], ["O", "4c", 0.1918, 0.1918, 0.1741], ["O", "4c", 0.1893, 0.1893, 0.4936], ["O", "4c", 0.2037, 0.2037, 0.8306]], "relaxed_in": "r²SCAN+U (U = 2.5 eV on Fe)", "starting_structure": "a guess, made by putting other elements into another crystal's structure, and relaxing or resizing it with learned potentials"}, "ground_state": {"method": "r²SCAN+U", "program": "dft", "energy_above_hull_meV_per_atom": 8, "magnetic_order": "antiferromagnetic"}, "notes_on_the_results": {"notes": ["The polarisation would be the change from a reference, a non-polar structure halfway to the reversed crystal, and each one that DFT was given couldn't be relaxed, or changed too far as it relaxed. The search found only far references, which take a large shear, or a shift of over 1.2 Å for some atom or 0.56 Å as a root mean square. A real crystal may well not switch by so long a route."]}, "run_times": {"this_calculation": ["r²SCAN+U relaxation, 3 runs (36 atoms, spin-polarised): from 44 s (96 k-points, 2 steps) to 88 s (24 k-points, 22 steps) on 16 vCPUs (AMD EPYC), summing to 3.1 min."]}}